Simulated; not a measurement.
{"film": "amorphous SiOCN with 11% H", "gas": "Cl₂", "method": "Plane-wave PAW DFT in VASP 6.6.1, at Γ, in fixed periodic cells with one neutral molecule or atom of the gas. The learned potential PET-MAD-S 1.6, with D3, proposed the sites and paths, and chose the optimiser's steps. Any structure here was then relaxed on r²SCAN+rVV10's own forces, with a cutoff of 400 eV and VASP's standard PAW datasets for most non-metals. Those settings also gave the vibrations, and leave multiple bonds such as N₂'s about 1% too long. Energies are single points at those structures, with more accurate datasets and a cutoff of 600 eV, in r²SCAN+rVV10, rev-vdW-DF2, PBE0-D3(BJ) and r²SCAN. The last lacks long-range dispersion, and any of them may prefer another site or path than the first's. Spin is assumed to be absent. Energies have no zero-point or thermal term, unless they say so.", "cells": "The film is modelled by 5 periodic cells, with no surface, which were chosen from 12 for a low energy and a wide gap. Each was built from chosen groups, with no dangling bond, by Wooten, Winer and Weaire's bond switching on our own rough springs, at a chosen 2.25 g/cm³, so its chemistry is assumed, and a deposited film has more defects. The learned potential PET-MAD-S 1.6 then relaxed each, with or without a brief anneal, and kept whichever of 40 or more local disturbances lowered it, and r²SCAN+rVV10 relaxed it to zero stress. This case tried 5 of them, with their atoms relaxed again in VASP.", "check_against_measurements": "This case has no verdict of its own. r²SCAN+rVV10's medians, with zero-point energy, were compared with measurements by marks that were set beforehand. Plain, melt-quenched amorphous SiO₂ passes, against silica glass. For He, Ne, H₂, O₂, Ar and N₂ the barriers to diffusion are off by 0.11 eV (14%) on average, and the permeabilities, at 200 to 1,000 °C, by a factor of 5. With Kr too, the permeabilities' activation energies are off by 0.16 eV (19%). Ar's barriers are too high, and O₂'s and N₂'s too low. SiO₂ of ordinary density that was built by bond switching is too open: its permeabilities are about 30 times too high, and their activation energies just miss their mark of 25%. A looser set of four barriers to diffusion, whose real films may differ from these cells, is off by 44%, and misses its mark of 35%. He's in amorphous ZrSiO₄ is within 1%, and water's is too low by under 10% in SiO₂ and by about a quarter in porous SiCOH, but H₂'s in hydrogenated carbon is six times too high. Against membranes that probably have pores or defects, with no mark, the activation energies of He and H₂ in SiC:H are six to eight times too high, and in the most methylated SiCOH, He's is about 20% too high and CO₂'s a third of the measured one. So a deposited film may pass a gas far more easily than these cells do.", "known_errors": "These are of the barrier to permeation in r²SCAN+rVV10, with percentages of the values' mean size. A case's cells scatter by 0.42 eV (37%) on average, as a standard deviation, so a median of five is itself rough. In cells of 22 films, nearly all of light elements, eight k-points or single points in a second code (our DFT code) each moved it by under 0.01 eV (under 1%) on average. Relaxing at the final settings moved it by 0.02 eV (1%), mostly through one cell that fell by a fifth. In the learned potential, eight copies of the cell with one molecule lowered it by 0.04 eV (3%) on average, and by up to 0.12 eV, in the 20 that converged. A harder search from another seed gave the same value, to 0.03 eV, in 24 of 28 cells, a lower one in two, a higher one in one, and no path in one. ", "film_alone": {"atoms_in_a_cell": {"Si": 40, "O": 40, "N": 18, "C": 10, "H": 14}, "density_g_per_cm3": 2.34, "median_gap_at_Γ_eV": {"r²SCAN+rVV10": 4.68, "rev-vdW-DF2": 4.05, "PBE0-D3(BJ)": 6.46, "r²SCAN": 4.78}}, "definitions": "A cell's path is the lowest that was found on which the gas can go on without end, in any one direction, through the periodic film. A window is a narrow place between two voids, and a top is a maximum of the energy along a path. The barrier to permeation is the highest top's energy minus the free gas's, and is negative where the whole path lies below that. The barrier to diffusion is that top's energy minus the cell's lowest site's, for a gas that has come to equilibrium among the sites. The gas has to stay whole, with no new covalent bond, though it may bind to a metal's ion, and H₂O, NH₃, HF and H₂ to any cation. Nothing here includes pinholes, cracks, grain boundaries, pores wider than a cell or transport after a reaction, any of which can carry far more in a real film. The potential searched the windows, dropping any hop in which the gas reacts, and it alone shows that a path joins up. DFT converged those of its tops that could be the highest, and their rivals, and then relaxed to both sides of the highest. A ring is a loop of the film's bonds at that top. The gas is followed in straight lines from the top to the minima on both sides, and may cross the smallest ring well before or after the top, which counts only if that ring is still whole. A larger ring is also named if one was found around the gas at the top. A top's lowest vibration is taken for the one along the path, and is left out. The gas's vibrations are harmonic, with the film held. One whose force constant is negative or under 0.05 eV/Å² is listed as soft, and is raised to that wherever it's used. The film's strain energy is that of its atoms as they stand, with the gas taken away, minus the relaxed film's. Two of the film's atoms count as bonded up to 0.33 Å beyond their covalent radii's sum, but not a metal to a metal, Si or Ge, nor two cations that only share an edge. A bond is listed as broken or made only if their distance also changes by more than 0.5 Å.", "cells_with_a_value": 2, "doubts": ["Some of these results are doubtful; see the notes after them."], "median_barrier_to_permeation_eV": {"r²SCAN+rVV10": 0.41, "rev-vdW-DF2": 0.55, "PBE0-D3(BJ)": 0.38, "r²SCAN": 0.85}, "methods_with_dispersion_agree_on_that": {"on_the_sign": true, "spread_eV": 0.17, "as_a_percent_of_r²SCAN+rVV10's": 41}, "median_barrier_to_diffusion_eV": {"r²SCAN+rVV10": 0.97, "rev-vdW-DF2": 1.09, "PBE0-D3(BJ)": 0.87, "r²SCAN": 1.0}, "r²SCAN+rVV10's_medians_with_the_gas's_zero-point_energy_eV": {"permeation": 0.44, "diffusion": 0.98}, "rough_permeability": {"about": "By transition-state theory at each cell's highest top alone: (kT/h) × (q_top/q_gas) × exp(−E/kT) × L²/(3V) ÷ RT. E is the barrier to permeation with no zero-point energy, L the path's repeat and V the cell's volume. q_top is the partition function of the gas's vibrations there, less the lowest, and q_gas the free ideal gas's in a unit volume, both from the bottoms of their wells. Every method takes r²SCAN+rVV10's vibrations. For a dilute gas, the flux through a film is this times the difference in pressure, divided by the thickness. It leaves out other paths and tops, tunnelling, the film's own motion and any change in the film on heating. It's therefore uncertain by a power of ten at best, and by many where the barrier is high, the film is cold or the cells differ. At 25 °C the median cell's lowest site would be half full at about 1e4 Pa, above which the gas isn't dilute and this may not hold.", "median_log10_of_mol_per_m_s_Pa": {"25 °C": {"r²SCAN+rVV10": -23.9, "rev-vdW-DF2": -26.3, "PBE0-D3(BJ)": -23.5, "r²SCAN": -31.5}, "200 °C": {"r²SCAN+rVV10": -21.0, "rev-vdW-DF2": -22.5, "PBE0-D3(BJ)": -20.8, "r²SCAN": -25.8}, "400 °C": {"r²SCAN+rVV10": -19.5, "rev-vdW-DF2": -20.6, "PBE0-D3(BJ)": -19.3, "r²SCAN": -22.9}}, "r²SCAN+rVV10's_in_each_cell": {"25 °C": [-26.1, -21.7], "200 °C": [-22.5, -19.6], "400 °C": [-20.6, -18.5]}}, "by_cell": {"cell 1": {"search": "The potential tried 71 windows and relaxed 10 hops among 25 sites, in 12,289 force calls. The path repeats after 11.7 Å. DFT was run at 1 of its 9 tops, and at 0 of rival paths.", "highest_top": {"energy_above_the_free_gas_eV": {"r²SCAN+rVV10": 0.53, "rev-vdW-DF2": 0.63, "PBE0-D3(BJ)": 0.51, "r²SCAN": 0.99}, "r²SCAN+rVV10": {"it_is": "a converged saddle", "zero-point_energy_above_the_free_gas's_eV": 0.04, "gas's_wavenumbers_per_cm": [140, 160, 170, 200, 540], "gas's_bonds_Å": [1.981], "nearest_contacts_Å": "Cl···H 2.41, Cl···O 2.73, Cl···O 2.80, Cl···H 2.85, Cl···H 2.86, Cl···O 2.92", "gas's_Bader_charge": 0.01, "from_its_centre_to_the_untouched_film's_nearest_atom_Å": 2.14, "film's_largest_move_Å": "O 0.22", "film's_strain_energy_eV": 0.27, "film's_bonds_changed": "none", "gas's_atoms_from_its_centre_Å": "Cl -0.86 0.24 0.42; Cl 0.86 -0.24 -0.42", "film's_atoms_within_4_Å_of_that_centre": "H -1.33 -0.85 -1.67; O 0.87 -1.08 2.17; C -1.28 -1.91 -1.94; O -0.47 -2.91 0.79; O 1.44 2.26 -1.55; H -0.25 -2.11 -2.25; O -1.14 2.72 -1.10; N 0.89 2.95 0.90; Si 0.39 3.19 -0.73; Si -1.61 -2.91 -0.38; Si 0.17 -2.57 2.25; H -1.28 1.92 2.70; Si 2.12 -0.41 2.93; O -2.88 -2.21 0.46; H 0.28 3.41 1.57; H 0.99 0.22 -3.72; Si 2.40 2.59 1.67; N 2.88 1.08 2.45"}}, "barrier_to_diffusion_eV": {"r²SCAN+rVV10": 0.99, "rev-vdW-DF2": 1.03, "PBE0-D3(BJ)": 0.9, "r²SCAN": 0.99}, "the_step_across_that_top_in_r²SCAN+rVV10": {"gas's_move_Å": 4.2, "film's_largest_move_Å": 0.2, "smallest_ring_found_that_the_gas_passes_through": "Si₈CN₂O₅", "top_above_the_minima_on_its_two_sides,_at_the_relaxations'_settings_eV": [0.93, 0.4]}}, "cell 4": {"search": "The potential tried 71 windows and relaxed 23 hops among 30 sites, in 14,240 force calls. The path repeats after 11.8 Å. DFT was run at 2 of its 8 tops, and at 0 of rival paths.", "highest_top": {"energy_above_the_free_gas_eV": {"r²SCAN+rVV10": 0.28, "rev-vdW-DF2": 0.46, "PBE0-D3(BJ)": 0.25, "r²SCAN": 0.71}, "r²SCAN+rVV10": {"it_is": "a converged saddle", "zero-point_energy_above_the_free_gas's_eV": 0.04, "gas's_wavenumbers_per_cm": [110, 150, 150, 180, 540], "gas's_bonds_Å": [1.979], "nearest_contacts_Å": "Cl···H 2.46, Cl···O 2.82, Cl···O 2.87, Cl···O 2.94, Cl···C 3.11, Cl···O 3.11", "gas's_Bader_charge": 0.01, "from_its_centre_to_the_untouched_film's_nearest_atom_Å": 2.12, "film's_largest_move_Å": "H 0.32", "film's_strain_energy_eV": 0.19, "film's_bonds_changed": "none", "gas's_atoms_from_its_centre_Å": "Cl 0.35 -0.10 -0.92; Cl -0.35 0.10 0.92", "film's_atoms_within_4_Å_of_that_centre": "H 2.04 0.65 0.96; O -1.68 -2.18 -0.06; C 2.72 -0.13 1.30; O 0.65 3.05 0.29; N 1.32 -2.83 0.45; O -0.65 2.46 -1.95; O -1.83 2.55 0.67; Si -0.43 -3.19 0.21; Si 2.74 -1.73 0.39; Si -0.80 3.15 -0.44; H 2.50 -0.34 2.35; Si -3.21 -1.68 0.19; O -3.09 -1.14 1.74; O 3.28 -1.48 -1.16; O -3.76 -0.61 -0.90"}}, "barrier_to_diffusion_eV": {"r²SCAN+rVV10": 0.94, "rev-vdW-DF2": 1.15, "PBE0-D3(BJ)": 0.84, "r²SCAN": 1.01}, "the_step_across_that_top_in_r²SCAN+rVV10": {"gas's_move_Å": 2.9, "film's_largest_move_Å": 0.2, "smallest_ring_found_that_the_gas_passes_through": "Si₁₁CN₃O₇", "top_above_the_minima_on_its_two_sides,_at_the_relaxations'_settings_eV": [0.59, 0.16]}}}, "notes_on_the_results": {"doubts": ["The gas broke up or bonded to the film in 130 of the learned potential's 660 relaxations to a site. Those runs are left out. Many starts force it into tight places, so that share isn't a likelihood. Such a reaction could hold it more tightly, or carry it through in another form. A path also has to go round any hop in which it reacts, which can make the barrier far higher.", "There is no value in cells 2, 3 and 5. The learned potential found no endless path on which the gas that it was shown stays whole, so DFT had none to try.", "A cell with no path may be one of the higher ones, which would leave the medians too low."]}, "run_times": ["r²SCAN+rVV10 relaxation and vibrations of the free gas, in VASP (2 atoms): 328 s on 16 vCPUs (AMD EPYC).", "single points in r²SCAN+rVV10, then rev-vdW-DF2, then r²SCAN, then PBE0-D3(BJ), in VASP, 13 runs (2 to 124 atoms): 321 to 1,822 s each on 16 vCPUs (AMD EPYC, Intel Xeon).", "r²SCAN+rVV10 relaxation of the film alone, in VASP, 5 runs (122 atoms): 182 to 496 s each on 16 vCPUs (AMD EPYC, Intel Xeon).", "the search for sites and paths with the learned potential PET-MAD-S 1.6, 5 runs (124 atoms): 934 to 2,711 s each on 16 vCPUs (AMD EPYC, Intel Xeon).", "r²SCAN+rVV10 relaxation of the gas at a site, in VASP, 17 runs (124 atoms): 183 to 1,009 s each on 16 vCPUs (AMD EPYC, Intel Xeon).", "r²SCAN+rVV10 search for the saddle at a top, in VASP, 3 runs (124 atoms): 374 to 842 s each on 16 vCPUs (AMD EPYC, Intel Xeon).", "r²SCAN+rVV10 relaxations from both sides of the highest top, in VASP, 2 runs (124 atoms): 1,096 to 1,370 s each on 16 vCPUs (AMD EPYC, Intel Xeon).", "single points in r²SCAN+rVV10, in VASP, 7 runs (122 atoms): 236 to 465 s each on 16 vCPUs (AMD EPYC, Intel Xeon).", "r²SCAN+rVV10 vibrations of the gas in the held film, in VASP, 7 runs (124 atoms): 861 to 1,109 s each on 16 vCPUs (AMD EPYC, Intel Xeon)."]}